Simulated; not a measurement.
{"formula": "ThB12", "space_group": "Fm-3m", "property": "relaxed structure and formation energy", "method": {"name": "r²SCAN", "program": "our DFT code", "known_error": "On alloys and other crystals with few anions or none in our tests, it missed measured formation enthalpies by 0.05 eV per atom and volumes by 1.5% on average. Its competing phases and elements may have used one too. Put on one zero, their energies agreed within 0.13 meV per atom in nine of ten, but about one magnetic run in fifty ended in another state."}, "notes": ["A learned potential took the relaxation's first steps, and DFT finished it. No distortion of lower symmetry was looked for, except any that an order of spins or orbitals brings, so the crystal may be unstable against one.", "The values with spin–orbit coupling rest on a further run, with no atom moved. All the others leave it out. In our tests on ThN and ThTe, the coupling raised the formation energy by 0.01 eV per atom in our DFT code, but by 0.06 and 0.03 in VASP.", "The hull is built from a list of measured and predicted phases of these elements, in the same method. Most of those were relaxed by a learned potential and then loosely by DFT, which in a few left the potential's cell as it was.", "In our tests the cohesive energies of Th to Cm missed by up to 1 eV per atom.", "The states at the Fermi level are averaged over about 0.1 eV.", "The formation energy is relative to fcc Th and α-rhombohedral B.", "Our list of phases has no other structure of this formula, so none was compared.", "Thorium has no stable isotope, so this crystal is radioactive."], "structure": {"cell": {"a": 7.599}, "sites": [["Th", "4a", 0, 0, 0], ["B", "48i", 0.5, 0.1687, 0.1687]], "relaxed_in": "r²SCAN", "before_relaxation": {"source": "a calculated one from the Materials Project", "space_group": "Fm-3m", "cell": {"a": 7.6}, "sites": [["Th", "4a", 0, 0, 0], ["B", "48i", 0.5, 0.1687, 0.1687]]}}, "values": {"formation_energy_eV_per_atom": -0.257, "energy_above_hull_meV_per_atom": 27, "cohesive_energy_eV_per_atom": 6.43, "band_gap_eV": 0.0, "states_at_fermi_level_per_eV_per_atom": 0.12, "unenhanced_sommerfeld_coefficient_mJ_per_K2_per_mol_of_atoms": 0.28, "density_g_per_cm3": 5.48, "volume_Å3_per_atom": 8.44, "magnetic_order": "none", "formation_energy_with_spin_orbit_eV_per_atom": -0.256, "band_gap_with_spin_orbit_eV": 0.0, "states_at_fermi_level_with_spin_orbit_per_eV_per_atom": 0.12, "dimensions_of_bonding": 3, "is_polar": false, "nearest_neighbours_Å": {"B–B": 1.75, "Th–B": 2.83}, "neighbours": {"Th": "24 B at 2.83 Å", "B": "5 B (1 at 1.75 and 4 at 1.81 Å) and 2 Th at 2.83 Å"}, "lowest_mixture_of_other_formulas": [{"formula": "ThB6", "space_group": "Pm-3m", "share_of_atoms": 0.538, "formation_energy_eV_per_atom": -0.528, "structure_is_from": "the Materials Project"}, {"formula": "B", "share_of_atoms": 0.462}], "energy_above_that_mixture_meV_per_atom": 27}, "notes_on_the_results": {"notes": ["The relaxed crystal is itself among the listed phases, one from the Materials Project, and the Materials Project or the COD lists a sample in its space group.", "No lower state came from starting with parallel or opposed spins."]}, "run_times": {"relaxation_and_ground_state": ["Our DFT code, r²SCAN single point, 7 runs (13 atoms): from 4 s (432 k-points, light settings) to 9 s (9×9×9 k-mesh) on 4 vCPUs (AMD EPYC), summing to 43 s.", "Our DFT code, r²SCAN single point, 2 runs (26 atoms, spin-polarised, light settings): 5 s (256 k-points) and 7 s (216 k-points) on 16 vCPUs (AMD EPYC).", "Our DFT code, r²SCAN relaxation (13 atoms, 7×7×7 k-mesh, 6 steps): 8 s on 4 vCPUs (AMD EPYC).", "Our DFT code, r²SCAN single point with band energies (13 atoms, 432 k-points, bands at 72 k-points): 8 s on 4 vCPUs (AMD EPYC).", "Our DFT code, r²SCAN single point with density of states (13 atoms, 6×6×6 k-mesh, 12×12×12 k-mesh for the density of states): 10 s on 4 vCPUs (AMD EPYC).", "Our DFT code, r²SCAN+SOC single point with density of states (13 atoms, 6×6×6 k-mesh, 12×12×12 k-mesh for the density of states): 11 s on 16 vCPUs (AMD EPYC).", "Together these used 11 vCPU-minutes."]}}